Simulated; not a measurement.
{"formula": "ZrIr4Zn2Sn", "space_group": "P4/mmm", "property": "Mössbauer parameters", "of": {"nucleus": "119Sn"}, "method": {"name": "r²SCAN", "program": "dft", "known_error": "In our tests its isomer shifts missed 27 measured ones by 0.12 mm/s on average, and its splittings were typically a quarter off, and too large for tin(II)."}, "notes": ["The parameters are for atoms at rest. Velocities are for the γ ray of 23.87 keV. The splitting has the sign of eQVzz, for the excited level's tabulated quadrupole moment Q of −132 mb (Stone, IAEA, INDC(NDS)-0833, 2021).", "The isomer shift is against CaSnO₃ or SnO₂, from the density at the nucleus by a straight line that is fitted to the measured shifts of 27 sites. How well it ranks similar crystals hasn't been tested.", "Spin–orbit coupling is left out, which can move the gradients at and beside Ir and Sn. In our tests it moved some heavy elements' by next to nothing, and Bi's in Bi₂Se₃ by over half."], "structure": {"cell": {"a": 4.241, "c": 6.864}, "sites": [["Zr", "1a", 0, 0, 0], ["Ir", "4i", 0, 0.5, 0.2558], ["Zn", "1b", 0, 0, 0.5], ["Zn", "1c", 0.5, 0.5, 0], ["Sn", "1d", 0.5, 0.5, 0.5]], "relaxed_in": "r²SCAN", "starting_structure": "a calculated one from the Open Quantum Materials Database"}, "values": {"sites": {"Sn": {"isomer_shift_mm_per_s": 1.08, "quadrupole_splitting_mm_per_s": 0.18, "Vzz_1e21_V_per_m2": -2.21, "asymmetry": 0, "Vzz_axis": "along c"}}}, "ground_state": {"method": "r²SCAN", "program": "dft", "energy_above_hull_meV_per_atom": 61, "magnetic_order": "none"}, "notes_on_the_results": {"notes": ["By Löwdin's projections, Sn's valence shell holds 1.35 s and 3.06 p electrons, of which the p orbital along the axis of Vzz holds 1.00 electrons, and the two across it 1.03 each on average. These counts move charge from anions to cations, so they compare only between sites with like neighbours, and to about 0.03 electron. In our tests an imbalance of under 0.2 electron followed the gradient poorly. In a few test crystals an s electron was worth about +3.6 mm/s of shift, and a p electron −0.4."]}, "run_times": {"this_property": ["r²SCAN single point with electric field gradients (8 atoms, 3,136 k-points): 16 s on 16 vCPUs (AMD EPYC).", "r²SCAN single point with electric field gradients (8 atoms, 1,452 k-points): 26 s on 4 vCPUs (AMD EPYC).", "r²SCAN single point (8 atoms, 720 k-points): 21 s on 4 vCPUs (AMD EPYC).", "Together these used 7.4 vCPU-minutes."]}}